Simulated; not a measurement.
{"series": "Cu in place of Al at the grain boundaries of CuAl2 (θ phase)", "what_changes": "the boundary", "about": "These values are gathered from the members' own records, and the series may have further members that aren't given here. A pair of members is compared in the methods that have both. The methods disagree on it if two put it in opposite orders, each by more than any stated margin, and it's otherwise too close to tell if one is within that margin. Signs are counted likewise. A percentage is null where the mean size is within the margin. Agreement between methods doesn't show that they're right.", "quantities": [{"quantity": "segregation energy, in eV: the guest's lowest form at the boundary less its lowest in the bulk, so negative where it's bound", "methods_and_checks": ["r²SCAN relaxations, from a learned potential's search, with the other methods as single points on those structures, scaled to their own lattices. They're at 0 K, with one guest in a small periodic cell. A guest is kept to its named sort of site, in the bulk too, though it may prefer another. In our tests on 6 cases in conducting compounds, twice the area moved the lowest segregation energy by 0.03 eV on average (3% of the mean size, and at most 0.05 eV), and the change in the work of separation by 0.02 eV on average (2% of the mean size, and at most 0.03 eV). Harder searches on other potentials found a form over 0.05 eV lower, in the bulk or at the boundary, in 1 of 20 random cases, and on the faces in 1 of 20. The wider cells were of NiAl, RuAl and TiN, the searches were in those, ZrN and TaN, and neither had a silicide or an antisite. Too few measurements could be compared to pass or fail our segregation energies in conducting compounds. Against the only one, a loosely measured free energy in NiAl, r²SCAN bound the guest too strongly, by 438% of the measured size."], "members": [{"member": "(101)[010] symmetric tilt boundary", "r²SCAN": -0.54, "PBEsol": -0.54, "RPBE": -0.48}, {"member": "(112)[1-10] symmetric tilt boundary", "r²SCAN": -0.73, "PBEsol": -0.75, "RPBE": -0.66}, {"member": "Σ5 (310)[001] symmetric tilt boundary", "r²SCAN": -0.58, "PBEsol": -0.57, "RPBE": -0.52}, {"member": "(211) twin boundary", "r²SCAN": -0.49, "PBEsol": -0.46, "RPBE": -0.43}, {"member": "metastable form of the Σ5 (310)[001] symmetric tilt boundary", "r²SCAN": -0.75, "PBEsol": -0.8, "RPBE": -0.65}], "agreement": {"margin": 0.05, "all methods": {"on_each_member's_sign": {"agree": 5, "disagree": 0}, "on_each_pair's_order": {"agree": 7, "disagree": 0, "too_close_to_tell": 3}}, "PBEsol against r²SCAN": {"on_each_member's_sign": {"agree": 5, "disagree": 0}, "on_each_pair's_order": {"agree": 7, "disagree": 0, "too_close_to_tell": 3}, "mean_difference": -0.006, "mean_absolute_difference_as_percent_of_the_mean_size": 3.6, "mean_absolute_difference_in_changes_between_members_as_percent_of_their_mean_size": 26.8}, "RPBE against r²SCAN": {"on_each_member's_sign": {"agree": 5, "disagree": 0}, "on_each_pair's_order": {"agree": 7, "disagree": 0, "too_close_to_tell": 3}, "mean_difference": 0.07, "mean_absolute_difference_as_percent_of_the_mean_size": 11.3, "mean_absolute_difference_in_changes_between_members_as_percent_of_their_mean_size": 12.7}}}, {"quantity": "change in the ideal work of separation, in eV for each guest, when the boundary is parted into two free faces, with the guest in its lowest form on or just under either face", "methods_and_checks": ["r²SCAN relaxations, from a learned potential's search, with the other methods as single points on those structures, scaled to their own lattices. They're at 0 K, with one guest in a small periodic cell. A guest is kept to its named sort of site, in the bulk too, though it may prefer another. In our tests on 6 cases in conducting compounds, twice the area moved the lowest segregation energy by 0.03 eV on average (3% of the mean size, and at most 0.05 eV), and the change in the work of separation by 0.02 eV on average (2% of the mean size, and at most 0.03 eV). Harder searches on other potentials found a form over 0.05 eV lower, in the bulk or at the boundary, in 1 of 20 random cases, and on the faces in 1 of 20. The wider cells were of NiAl, RuAl and TiN, the searches were in those, ZrN and TaN, and neither had a silicide or an antisite. Too few measurements could be compared to pass or fail our changes to cohesion in conducting compounds. r²SCAN had the right sign for 0 of 2 guests that mechanical tests find to strengthen NiAl's boundaries, or for 2 of 2 with the guest left where the cut finds it. No other compound was checked."], "members": [{"member": "(101)[010] symmetric tilt boundary", "r²SCAN": 0.48, "PBEsol": 0.46, "RPBE": 0.39}, {"member": "(112)[1-10] symmetric tilt boundary", "note": "Relaxed again without the guest, the host of the lowest form on the faces ends in another form, 0.10 eV below the clean parted cell in r²SCAN. The guest's energies there count from that host. If it takes that form only once the guest has gone, they're too high by as much. Relaxed again without the guest, the host of the form that the cut leaves ends in another form, 0.23 eV below the clean parted cell in r²SCAN. The guest's energies there count from that host. If it takes that form only once the guest has gone, they're too high by as much. So its faces are metastable, and the value of a guest that disturbs them is unsure by up to about 0.7 eV.", "r²SCAN": -0.13, "PBEsol": -0.11, "RPBE": -0.11}, {"member": "Σ5 (310)[001] symmetric tilt boundary", "r²SCAN": 0.18, "PBEsol": 0.17, "RPBE": 0.07}, {"member": "(211) twin boundary", "r²SCAN": -0.04, "PBEsol": -0.03, "RPBE": -0.09}, {"member": "metastable form of the Σ5 (310)[001] symmetric tilt boundary", "r²SCAN": 0.34, "PBEsol": 0.4, "RPBE": 0.21}], "agreement": {"margin": 0.05, "all methods": {"on_each_member's_sign": {"agree": 4, "disagree": 0, "too_close_to_tell": 1}, "on_each_pair's_order": {"agree": 9, "disagree": 0, "too_close_to_tell": 1}}, "PBEsol against r²SCAN": {"on_each_member's_sign": {"agree": 4, "disagree": 0, "too_close_to_tell": 1}, "on_each_pair's_order": {"agree": 10, "disagree": 0}, "mean_difference": 0.012, "mean_absolute_difference_as_percent_of_the_mean_size": 10.3, "mean_absolute_difference_in_changes_between_members_as_percent_of_their_mean_size": 11.9}, "RPBE against r²SCAN": {"on_each_member's_sign": {"agree": 4, "disagree": 0, "too_close_to_tell": 1}, "on_each_pair's_order": {"agree": 9, "disagree": 0, "too_close_to_tell": 1}, "mean_difference": -0.072, "mean_absolute_difference_as_percent_of_the_mean_size": 34.2, "mean_absolute_difference_in_changes_between_members_as_percent_of_their_mean_size": 22.5}}}]}